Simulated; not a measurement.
{"subject": "A step of wet etching: the Ta–O bond of TaO(OH)₂–OTaO(OH)₂, attacked in water by H₃PO₄, with no further water molecules", "context": "The cluster is a free molecule that stands for one site of Ta₂O₅, with no lattice to hold it. A metal starts with at most four neighbours here, fewer than it has in many solids, and so may react far more easily than its film. Its levels include its uptake of water, which is taken to be fast, so they aren't like for like with a nonmetal's. It can take up only the case's own few waters, which it shares with any second metal, so it may still have too few. The etchant is met in hot phosphoric acid. Clusters and etchants are crossed systematically, so this needn't be a workable etch, and one step's rate isn't a film's etch rate.", "cluster_smiles": "[O]=[Ta]([OH])([OH])[O:2][Ta:1](=[O])([OH])[OH]", "etchant_smiles": "[OH:3]P(O)(O)=O", "numbered_atoms": "1 is the centre, 2 leaves it, and 3 or an atom like it attacks. Protons on N, O, S and halogens are free to move, so the names are of the starting forms.", "total_charge": 0, "method": {"search": "A learned potential (OrbMol-v2), with a correction for the solvent that we fitted to DFT, searched at random for the complexes, intermediates and saddles, with protons passing directly or by way of the other molecules. It kept only paths on which the named etchant breaks the named bond, though a water may bind the centre too, and which leave the cluster's other bonds whole. So an attack by another of the molecules, on another bond or on a capping group may be faster. It also left out structures with a further bridge to a metal, which can be much lower. Most of that search ran on a quicker network that we taught to copy the potential, which then refined the lowest. A second search tried more of the waters on each metal, and other ways of sharing them and their protons, at the minima and saddles of the likelier paths, and a third did so again at those that then seemed to decide the barrier. DFT converged those that seemed clearly lower, and ωB97M-V chose among them. B3LYP-D4 binds each of a metal's ligands about 10 kJ/mol more weakly than ωB97M-V. That, and its liking for H₃O⁺, were then allowed for in choosing those forms, the paths and the side wells. All structures are closed shells, so no path by way of radicals, or of the solid's own electrons and holes, was searched.", "structures_and_vibrations": "B3LYP-D4 in PySCF, in a C-PCM continuum of water with SMD's radii (but at least 2 Å for metals), then converged the lowest candidates, followed each saddle downhill to both its ends by relaxations in short steps, and gave the vibrations, by differences of its forces. Its basis is def2-SVP on H to F, and def2-TZVP on heavier atoms without the main groups' f functions, with diffuse functions on N, chalcogens and halogens. Every structure, vibration and energy here is from DFT or beyond. ", "energies": "Final energies are single points by PySCF, in the def2-TZVPD basis with density fitting, in SMD's continuum of water at 25 °C, with SMD18's radii for Br and I and at least 2 Å for each metal. Elements past Kr have def2's scalar-relativistic core potentials, and there is no other relativity, no spin–orbit coupling and no counterpoise correction. The second continuum is C-PCM, with 1.2 times the van der Waals radii (1.32 Å for H, and at least 2.4 Å for metals) and no surface tensions. The values in a vacuum are on the same structures. There most ions with two or more negative charges don't bind their last electrons, which only the basis holds in. CCSD(T) is a composite estimate of its basis limit in a vacuum, with ωB97M-V's solvation energy added: Hartree–Fock in quadruple zeta, MP2's correlation extrapolated from triple and quadruple zeta (both by PySCF), and Psi4's DLPNO-CCSD(T) less its local MP2 in triple zeta, with its normal cut-offs, but for a tight one on pairs and looser ones on triples. The bases are jun-cc-pV(n+d)Z for H, B to F and Al to Cl, cc-pwCVnZ for the d block, and aug-cc-pwCVnZ less its highest diffuse shell for the heavier p block, with core potentials from Cu on. The d block's outer cores and the heavier p block's d shells are correlated, and other cores are frozen. On 14 small reactions of ours, the local approximation was 0.014 eV (0.6% of their mean size) from canonical CCSD(T) on average, and at most 0.04 eV (3%), and bound every complex a little too weakly.", "charges_and_bond_orders": "Charges, Wiberg's bond orders (both in intrinsic atomic orbitals) and frontier levels are ωB97M-V's in SMD. Atoms are numbered by their lines in that point's own structure, and angles are in degrees.", "free_energies": "A free energy adds to each method's energy the zero-point and thermal terms of a rigid rotor and harmonic oscillator, with Grimme's free-rotor entropy for soft modes, at 1 mol/L. Each state is the lowest arrangement that was found for it, with no symmetry number or entropy of conformers, so values are for one bond. Changes of conformer and of hydrogen bonds, the moves of protons away from an intermediate's centre or within the reactants' and products' complexes, and a metal's uptake of water are all taken to be fast.", "barriers_and_rates": "The barrier is the largest rise in free energy along the path, from the separate reactants, their complex, or any intermediate that is reached before that rise's top. B3LYP-D4, with estimated thermal terms, judges which minima off the path are so reached. But where such a minimum seemed deep enough to raise the barrier, and its way in lay within about 30 kJ/mol of that top, ωB97M-V at 25 °C settles it for all methods. Every method's barrier is along the path that is lowest by ωB97M-V, which needn't be its own lowest. Rates are Eyring's, with no tunnelling or recrossing. The continuum is that of pure water at 25 °C at every temperature, which is a rough stand-in for a hot or concentrated bath, and its own entropy is counted in the energy. Bringing molecules together costs a gas's entropy here, so a barrier from the separate reactants probably grows too fast with temperature, by roughly 15 kJ/mol in 100 K, and these rates give no reliable activation energy."}, "known_errors": "These calculations missed their check against measurements, in every method. On 31 measured rates of molecules in water, ωB97M-V's barriers are 13 kJ/mol (17%) off on average, which is over a hundredfold in rate. It orders 49 of 53 clearly different pairs of molecules' rates rightly, but its differences are about as far off as the measured ones are large. Against 19 etch rates of Si, Ge and their compounds, each taken as one site's barrier, it's 27 kJ/mol (30%) off, and orders only 16 of 21 clear pairs rightly, so it doesn't predict selectivities. Its 22 activation energies are 30 kJ/mol (51%) too low on average. No molecule tested an oxidation, fluoride's attack on Si, or any bond of Si or Ge but Si–O, and nothing tested HfO₂, ZrO₂, a low-k film or any III–V compound but AlN. For metals, ωB97M-V's barriers are 15 kJ/mol (29%) too low on average for eight exchanges on dissolved Al and Ga. Against nine etch rates of metals' oxides they are 44 (54%) too low, and order only 8 of 14 clear pairs rightly. In our own tests, three new searches in place of the one, with an earlier and less thorough way of following them up, moved 102 barriers by 4 kJ/mol (6%) on average, 13 of them by over 10, and by at most 26. Converging and vibrating the structures again in a triple-zeta basis on every atom moved 21 smaller cases' barriers by 1.2 kJ/mol (1.4%) on average, and by at most 4. The forces leave out the grid's response. Adding it, on a finer grid, moved 34 structures' free energies by 0.3 kJ/mol on average (0.4% of a typical barrier), and by at most 3.", "separate_reactants": {"about": "The zero of every level is the cluster alone at 1 mol/L, and the etchant together with its waters at 1 mol/L, each in the continuum. Its metal has taken up no more water there, so the other levels include any that it then binds.", "cluster": {"centre": "Ta6", "centre's_charge": 2.02, "centre's_neighbours": [{"atoms": "Ta6–O5", "group": "O(Ta), which leaves", "length_ang": 1.925, "bond_order": 0.86, "charge": -0.82, "hydrogen_bonds_accepted": 0}, {"atoms": "Ta6–O7", "group": "O", "length_ang": 1.758, "bond_order": 1.72, "charge": -0.82, "hydrogen_bonds_accepted": 0, "angle_from_the_leaving_atom": 108}, {"atoms": "Ta6–O8", "group": "OH", "length_ang": 1.923, "bond_order": 0.92, "charge": -0.82, "hydrogen_bonds_accepted": 0, "angle_from_the_leaving_atom": 110}, {"atoms": "Ta6–O9", "group": "OH", "length_ang": 1.923, "bond_order": 0.91, "charge": -0.82, "hydrogen_bonds_accepted": 0, "angle_from_the_leaving_atom": 110}], "highest_filled_eV": -11.182, "lowest_empty_eV": 0.544}, "etchant_with_its_waters": {"molecules": "H₃PO₄", "highest_filled_eV": -11.412}}, "mechanism": "binding first: the metal takes a new group, beside its waters or in place of one, and the bond breaks afterwards", "lowest_path_found": [{"point": "the reactants' complex", "molecules": "Ta₂H₄O₇ + H₃PO₄", "free_energy_at_25_C_kJ_per_mol": {"ωB97M-V": -12.0, "PBE0-D3(BJ)": -24.4, "r²SCAN-D4": -23.4, "LC-ωPBE-D3(BJ)": -16.6, "ωB97M-V in C-PCM": -13.5}, "energy_without_thermal_terms_by_ωB97M-V_kJ_per_mol": -68.2, "centre": "Ta6", "centre's_charge": 2.05, "centre's_neighbours": [{"atoms": "Ta6–O5", "group": "O(Ta), which leaves", "length_ang": 1.923, "bond_order": 0.89, "charge": -0.82, "hydrogen_bonds_accepted": 0}, {"atoms": "Ta6–O7", "group": "OH", "length_ang": 1.915, "bond_order": 0.94, "charge": -0.8, "hydrogen_bonds_accepted": 0, "angle_from_the_leaving_atom": 110}, {"atoms": "Ta6–O8", "group": "O", "length_ang": 1.772, "bond_order": 1.59, "charge": -0.77, "hydrogen_bonds_accepted": 1, "angle_from_the_leaving_atom": 108}, {"atoms": "Ta6–O9", "group": "OH", "length_ang": 1.914, "bond_order": 0.94, "charge": -0.8, "hydrogen_bonds_accepted": 0, "angle_from_the_leaving_atom": 110}]}, {"point": "saddle 1", "what": "Between the two ends of its descents, Ta6–O10 forms.", "unstable_mode_per_cm": "30i", "that_mode_mostly_changes": ["Ta6–O10"], "free_energy_at_25_C_kJ_per_mol": {"ωB97M-V": -10.7, "PBE0-D3(BJ)": -17.7, "r²SCAN-D4": -19.3, "LC-ωPBE-D3(BJ)": -14.5, "ωB97M-V in C-PCM": -16.6}, "energy_without_thermal_terms_by_ωB97M-V_kJ_per_mol": -62.3, "centre": "Ta6", "centre's_charge": 2.04, "centre's_neighbours": [{"atoms": "Ta6–O5", "group": "O(Ta), which leaves", "length_ang": 1.923, "bond_order": 0.86, "charge": -0.81, "hydrogen_bonds_accepted": 0}, {"atoms": "Ta6–O7", "group": "O", "length_ang": 1.774, "bond_order": 1.58, "charge": -0.79, "hydrogen_bonds_accepted": 1, "angle_from_the_leaving_atom": 109}, {"atoms": "Ta6–O8", "group": "OH", "length_ang": 1.911, "bond_order": 0.96, "charge": -0.79, "hydrogen_bonds_accepted": 0, "angle_from_the_leaving_atom": 109}, {"atoms": "Ta6–O9", "group": "OH", "length_ang": 1.913, "bond_order": 0.94, "charge": -0.81, "hydrogen_bonds_accepted": 0, "angle_from_the_leaving_atom": 112}, {"atoms": "Ta6–O10", "group": "O(P)", "length_ang": 3.388, "bond_order": 0.03, "charge": -1.07, "hydrogen_bonds_accepted": 0, "angle_from_the_leaving_atom": 70}], "other_imaginary_modes_counted_as_real_per_cm": ["20i"]}, {"point": "intermediate 1", "what": "an intermediate with the bond whole, and a new group other than water on the metal", "molecules": "Ta₂H₇PO₁₁", "free_energy_at_25_C_kJ_per_mol": {"ωB97M-V": -54.1, "PBE0-D3(BJ)": -57.2, "r²SCAN-D4": -60.2, "LC-ωPBE-D3(BJ)": -58.7, "ωB97M-V in C-PCM": -62.8}, "energy_without_thermal_terms_by_ωB97M-V_kJ_per_mol": -116.7, "centre": "Ta6", "centre's_charge": 1.97, "centre's_neighbours": [{"atoms": "Ta6–O5", "group": "O(Ta), which leaves", "length_ang": 1.955, "bond_order": 0.8, "charge": -0.81, "hydrogen_bonds_accepted": 0}, {"atoms": "Ta6–O7", "group": "O", "length_ang": 1.753, "bond_order": 1.76, "charge": -0.77, "hydrogen_bonds_accepted": 0, "angle_from_the_leaving_atom": 105}, {"atoms": "Ta6–O8", "group": "OH", "length_ang": 1.937, "bond_order": 0.9, "charge": -0.81, "hydrogen_bonds_accepted": 0, "angle_from_the_leaving_atom": 96}, {"atoms": "Ta6–O9", "group": "OH₂", "length_ang": 2.183, "bond_order": 0.38, "charge": -0.7, "hydrogen_bonds_accepted": 0, "angle_from_the_leaving_atom": 148}, {"atoms": "Ta6–O14", "group": "O(P)", "length_ang": 2.038, "bond_order": 0.58, "charge": -0.94, "hydrogen_bonds_accepted": 0, "angle_from_the_leaving_atom": 89}]}, {"point": "saddle 2", "what": "Between the two ends of its descents, Ta6–O12 forms.", "unstable_mode_per_cm": "89i", "that_mode_mostly_changes": ["Ta6–O12"], "free_energy_at_25_C_kJ_per_mol": {"ωB97M-V": -42.1, "PBE0-D3(BJ)": -40.1, "r²SCAN-D4": -46.8, "LC-ωPBE-D3(BJ)": -46.6, "ωB97M-V in C-PCM": -61.6}, "energy_without_thermal_terms_by_ωB97M-V_kJ_per_mol": -94.5, "centre": "Ta6", "centre's_charge": 2.04, "centre's_neighbours": [{"atoms": "Ta6–O5", "group": "O(Ta), which leaves", "length_ang": 1.959, "bond_order": 0.78, "charge": -0.81, "hydrogen_bonds_accepted": 0}, {"atoms": "Ta6–O7", "group": "OH", "length_ang": 1.911, "bond_order": 0.97, "charge": -0.77, "hydrogen_bonds_accepted": 0, "angle_from_the_leaving_atom": 164}, {"atoms": "Ta6–O8", "group": "OH", "length_ang": 1.93, "bond_order": 0.91, "charge": -0.8, "hydrogen_bonds_accepted": 0, "angle_from_the_leaving_atom": 88}, {"atoms": "Ta6–O9", "group": "OH", "length_ang": 1.892, "bond_order": 1.03, "charge": -0.75, "hydrogen_bonds_accepted": 0, "angle_from_the_leaving_atom": 98}, {"atoms": "Ta6–O10", "group": "O(P)", "length_ang": 2.054, "bond_order": 0.58, "charge": -0.95, "hydrogen_bonds_accepted": 0, "angle_from_the_leaving_atom": 84}, {"atoms": "Ta6–O12", "group": "O(P)", "length_ang": 2.994, "bond_order": 0.07, "charge": -1.08, "hydrogen_bonds_accepted": 0, "angle_from_the_leaving_atom": 83}]}, {"point": "intermediate 2", "what": "an intermediate with the bond whole, and a new group other than water on the metal", "molecules": "Ta₂H₇PO₁₁", "free_energy_at_25_C_kJ_per_mol": {"ωB97M-V": -80.4, "PBE0-D3(BJ)": -74.8, "r²SCAN-D4": -82.0, "LC-ωPBE-D3(BJ)": -84.8, "ωB97M-V in C-PCM": -91.8}, "energy_without_thermal_terms_by_ωB97M-V_kJ_per_mol": -139.6, "centre": "Ta6", "centre's_charge": 2.0, "centre's_neighbours": [{"atoms": "Ta6–O5", "group": "O(Ta), which leaves", "length_ang": 1.905, "bond_order": 0.95, "charge": -0.76, "hydrogen_bonds_accepted": 0}, {"atoms": "Ta6–O7", "group": "OH₂", "length_ang": 2.286, "bond_order": 0.29, "charge": -0.7, "hydrogen_bonds_accepted": 0, "angle_from_the_leaving_atom": 178}, {"atoms": "Ta6–O8", "group": "OH", "length_ang": 1.905, "bond_order": 0.98, "charge": -0.76, "hydrogen_bonds_accepted": 0, "angle_from_the_leaving_atom": 99}, {"atoms": "Ta6–O9", "group": "OH", "length_ang": 1.903, "bond_order": 1.0, "charge": -0.76, "hydrogen_bonds_accepted": 0, "angle_from_the_leaving_atom": 98}, {"atoms": "Ta6–O10", "group": "O(P)", "length_ang": 2.066, "bond_order": 0.6, "charge": -0.96, "hydrogen_bonds_accepted": 0, "angle_from_the_leaving_atom": 95}, {"atoms": "Ta6–O12", "group": "O(P)", "length_ang": 2.101, "bond_order": 0.54, "charge": -0.98, "hydrogen_bonds_accepted": 0, "angle_from_the_leaving_atom": 99}]}, {"point": "saddle 3", "what": "Between the two ends of its descents, Ta6–O5 breaks.", "unstable_mode_per_cm": "87i", "that_mode_mostly_changes": ["O5–Ta6"], "free_energy_at_25_C_kJ_per_mol": {"ωB97M-V": -15.6, "PBE0-D3(BJ)": -13.3, "r²SCAN-D4": -20.5, "LC-ωPBE-D3(BJ)": -17.3, "ωB97M-V in C-PCM": -15.2}, "energy_without_thermal_terms_by_ωB97M-V_kJ_per_mol": -79.4, "centre": "Ta6", "centre's_charge": 2.04, "centre's_neighbours": [{"atoms": "Ta6–O5", "group": "O(Ta), which leaves", "length_ang": 2.989, "bond_order": 0.08, "charge": -0.76, "hydrogen_bonds_accepted": 1}, {"atoms": "Ta6–O7", "group": "OH", "length_ang": 1.879, "bond_order": 1.06, "charge": -0.73, "hydrogen_bonds_accepted": 0, "angle_from_the_leaving_atom": 175}, {"atoms": "Ta6–O8", "group": "OH", "length_ang": 1.875, "bond_order": 1.1, "charge": -0.72, "hydrogen_bonds_accepted": 0, "angle_from_the_leaving_atom": 79}, {"atoms": "Ta6–O9", "group": "OH", "length_ang": 1.929, "bond_order": 0.9, "charge": -0.77, "hydrogen_bonds_accepted": 1, "angle_from_the_leaving_atom": 80}, {"atoms": "Ta6–O10", "group": "O(P)", "length_ang": 2.053, "bond_order": 0.62, "charge": -0.95, "hydrogen_bonds_accepted": 0, "angle_from_the_leaving_atom": 73}, {"atoms": "Ta6–O12", "group": "O(P)", "length_ang": 2.08, "bond_order": 0.57, "charge": -0.97, "hydrogen_bonds_accepted": 0, "angle_from_the_leaving_atom": 72}]}, {"point": "the products' complex", "molecules": "TaH₃PO₇⁻ + TaH₄O₄⁺", "free_energy_at_25_C_kJ_per_mol": {"ωB97M-V": -22.3, "PBE0-D3(BJ)": -29.0, "r²SCAN-D4": -29.3, "LC-ωPBE-D3(BJ)": -29.7, "ωB97M-V in C-PCM": -3.4}, "energy_without_thermal_terms_by_ωB97M-V_kJ_per_mol": -78.8, "centre": "Ta6", "centre's_charge": 1.97, "centre's_neighbours": [{"atoms": "Ta6–O5", "group": "OH(Ta), which leaves", "length_ang": 3.784, "bond_order": 0, "charge": -0.78, "hydrogen_bonds_accepted": 0}, {"atoms": "Ta6–O7", "group": "O", "length_ang": 1.747, "bond_order": 1.8, "charge": -0.74, "hydrogen_bonds_accepted": 0}, {"atoms": "Ta6–O8", "group": "OH", "length_ang": 1.956, "bond_order": 0.81, "charge": -0.79, "hydrogen_bonds_accepted": 1}, {"atoms": "Ta6–O9", "group": "OH", "length_ang": 1.958, "bond_order": 0.81, "charge": -0.79, "hydrogen_bonds_accepted": 1}, {"atoms": "Ta6–O10", "group": "O(P)", "length_ang": 2.127, "bond_order": 0.49, "charge": -0.99, "hydrogen_bonds_accepted": 0}, {"atoms": "Ta6–O12", "group": "O(P)", "length_ang": 2.126, "bond_order": 0.5, "charge": -0.99, "hydrogen_bonds_accepted": 0}]}], "barrier": {"at_25_C_kJ_per_mol": {"ωB97M-V": 64.8, "PBE0-D3(BJ)": 61.5, "r²SCAN-D4": 61.6, "LC-ωPBE-D3(BJ)": 67.5, "ωB97M-V in C-PCM": 88.5}, "range_over_the_methods_kJ_per_mol": 27.0, "that_range_as_percent_of_ωB97M-V's_barrier": 42, "by_ωB97M-V_it_runs": "from intermediate 2 to saddle 3", "its_parts_by_ωB97M-V_kJ_per_mol": {"energy_in_a_vacuum": 66.6, "the_continuum": -6.3, "zero_point_energy": -0.2, "thermal_enthalpy": -4.7, "minus_T_times_entropy": 9.5}, "the_same_rise_by_the_structures'_B3LYP-D4_kJ_per_mol": 64.9}, "rates": [{"celsius": 25, "barrier_by_ωB97M-V_kJ_per_mol": 64.8, "log10_of_the_rate_per_second_with_1_mol_per_L_of_etchant": {"ωB97M-V": 1.4, "PBE0-D3(BJ)": 2.0, "r²SCAN-D4": 2.0, "LC-ωPBE-D3(BJ)": 1.0, "ωB97M-V in C-PCM": -2.7}}, {"celsius": 80, "barrier_by_ωB97M-V_kJ_per_mol": 66.3, "log10_of_the_rate_per_second_with_1_mol_per_L_of_etchant": {"ωB97M-V": 3.1, "PBE0-D3(BJ)": 3.5, "r²SCAN-D4": 3.5, "LC-ωPBE-D3(BJ)": 2.7, "ωB97M-V in C-PCM": -0.3}}, {"celsius": 160, "barrier_by_ωB97M-V_kJ_per_mol": 68.8, "log10_of_the_rate_per_second_with_1_mol_per_L_of_etchant": {"ωB97M-V": 4.7, "PBE0-D3(BJ)": 5.1, "r²SCAN-D4": 5.0, "LC-ωPBE-D3(BJ)": 4.3, "ωB97M-V in C-PCM": 2.0}}], "another_path": {"mechanism": "binding first: the metal takes a new group, beside its waters or in place of one, and the bond breaks afterwards", "points": ["the reactants' complex", "saddle 1", "intermediate 1", {"point": "saddle 4", "what": "Between the two ends of its descents, Ta6–O5 breaks.", "unstable_mode_per_cm": "181i", "that_mode_mostly_changes": ["O5–Ta6"], "free_energy_at_25_C_kJ_per_mol": {"ωB97M-V": -2.9, "PBE0-D3(BJ)": -4.9, "r²SCAN-D4": -6.0, "LC-ωPBE-D3(BJ)": -4.4, "ωB97M-V in C-PCM": 8.2}, "energy_without_thermal_terms_by_ωB97M-V_kJ_per_mol": -66.1, "centre": "Ta6", "centre's_charge": 2.0, "centre's_neighbours": [{"atoms": "Ta6–O5", "group": "O(Ta), which leaves", "length_ang": 2.751, "bond_order": 0.12, "charge": -0.78, "hydrogen_bonds_accepted": 1}, {"atoms": "Ta6–O7", "group": "O", "length_ang": 1.746, "bond_order": 1.81, "charge": -0.74, "hydrogen_bonds_accepted": 0, "angle_from_the_leaving_atom": 176}, {"atoms": "Ta6–O8", "group": "OH", "length_ang": 1.943, "bond_order": 0.85, "charge": -0.79, "hydrogen_bonds_accepted": 1, "angle_from_the_leaving_atom": 81}, {"atoms": "Ta6–O9", "group": "OH", "length_ang": 1.916, "bond_order": 0.94, "charge": -0.8, "hydrogen_bonds_accepted": 0, "angle_from_the_leaving_atom": 76}, {"atoms": "Ta6–O14", "group": "O(P)", "length_ang": 1.984, "bond_order": 0.69, "charge": -0.92, "hydrogen_bonds_accepted": 0, "angle_from_the_leaving_atom": 75}]}, "the products' complex"], "barrier_at_25_C_kJ_per_mol": {"ωB97M-V": 77.5, "PBE0-D3(BJ)": 69.8, "r²SCAN-D4": 76.0, "LC-ωPBE-D3(BJ)": 80.4, "ωB97M-V in C-PCM": 100.1}}, "net_reaction": {"about": "That bond's reaction with the neutral reagent, between separate molecules in the continuum with no explicit water, each at 1 mol/L but for water, which is pure. Against eight measured equilibria, ωB97M-V's net reactions are 28 kJ/mol (109%) too favourable for the four in which HF replaces a borate's OH, and 6 (47%) off on average for the rest.", "smiles": "O=P(O)(O)O + [O]=[Ta]([OH])([OH])[O][Ta](=[O])([OH])[OH] >> O=P(O)(O)[O][Ta](=[O])([OH])[OH] + [O]=[Ta]([OH])([OH])[OH]", "free_energy_at_25_C_kJ_per_mol": {"ωB97M-V": 1.4, "PBE0-D3(BJ)": 2.4, "r²SCAN-D4": 3.5, "LC-ωPBE-D3(BJ)": 0.1, "CCSD(T)": 5.4, "ωB97M-V in C-PCM": 9.5}, "energy_without_thermal_terms_by_ωB97M-V_kJ_per_mol": 3.3}, "other_saddles_or_held_points": {"about": "These are the structures' own B3LYP-D4 energies, with no thermal terms, above the reactants' complex. None is on the paths above.", "list": [{"between": ["intermediate 1", "an intermediate with the bond whole, and a new group other than water on the metal"], "is_a_saddle": true, "energy_kJ_per_mol": 18.1, "changing_bonds_ang": ["O–H 1.22", "O–H 1.20"]}, {"between": ["the reactants' complex", "an intermediate with the bond whole, and a new group other than water on the metal"], "is_a_saddle": true, "energy_kJ_per_mol": 24.2, "changing_bonds_ang": ["Ta–O 2.72", "O–H 1.04", "O–H 1.49"]}, {"between": ["intermediate 1", "an intermediate with the bond whole, and a new group other than water on the metal"], "is_a_saddle": true, "energy_kJ_per_mol": 28.9, "changing_bonds_ang": ["O–H 1.23", "O–H 1.19"]}, {"between": ["the products' complex", "an intermediate with the bond whole, and a new group other than water on the metal"], "is_a_saddle": true, "energy_kJ_per_mol": 39.5, "changing_bonds_ang": ["O–Ta 3.29"]}]}, "starts_in_the_search": 10051, "series": ["MO(OH)₂–OMO(OH)₂, in which what changes is the element M", "TaO(OH)₂–OTaO(OH)₂ with each etchant"], "structures_ang": {"the separate cluster": ["O -0.142 1.440 -2.378", "Ta -0.532 1.682 -0.681", "O -2.404 2.093 -0.513", "O 0.510 3.146 0.005", "O -0.118 0.062 0.274", "Ta 0.558 -1.716 0.570", "O 1.246 -2.305 -0.937", "O -0.866 -2.887 1.118", "O 1.922 -1.690 1.924", "H -3.028 2.115 -1.255", "H 1.171 3.635 -0.509", "H -1.169 -3.655 0.610", "H 2.852 -1.922 1.772"], "the reactants' complex": ["O 0.272 2.300 -0.552", "Ta 0.901 1.128 -1.730", "O 1.870 1.983 -3.146", "O -0.611 0.216 -2.421", "O 1.972 -0.149 -0.740", "Ta 2.072 -1.511 0.614", "O 3.438 -1.089 1.888", "O 0.494 -1.585 1.415", "O 2.473 -3.202 -0.191", "O -3.852 0.569 1.494", "P -2.461 0.331 0.773", "O -1.621 1.620 1.078", "O -1.923 -0.840 1.651", "O -2.590 0.036 -0.680", "H 2.079 2.929 -3.214", "H -1.414 0.122 -1.826", "H -0.943 -1.122 1.530", "H 1.878 -3.969 -0.225", "H -4.436 1.205 1.045", "H -0.890 1.878 0.418", "H 3.294 -0.849 2.818"], "saddle 1": ["O 3.007 -0.224 2.918", "Ta 1.433 -0.559 1.884", "O 0.076 -1.241 3.048", "O 1.789 -1.750 0.619", "O 0.838 1.068 1.058", "Ta -0.218 2.282 0.006", "O -0.049 1.861 -1.709", "O 0.426 4.061 0.277", "O -2.062 2.250 0.518", "O -1.433 -0.863 -0.333", "P -0.927 -1.488 -1.577", "O -0.616 -0.442 -2.711", "O -1.904 -2.525 -2.278", "O 0.326 -2.408 -1.388", "H -0.441 -2.047 2.888", "H -2.739 -2.142 -2.600", "H 0.835 4.615 -0.406", "H -2.770 1.822 0.010", "H -0.380 0.483 -2.359", "H 0.924 -2.157 -0.601", "H 3.886 -0.595 2.738"], "intermediate 1": ["O -0.798 1.829 -1.367", "Ta 0.833 2.320 -0.862", "O 0.759 3.975 0.106", "O 1.963 2.530 -2.398", "O 1.520 0.947 0.265", "Ta 1.265 -0.841 1.013", "O 1.706 -0.707 2.705", "O 2.860 -1.622 0.238", "O 0.466 -2.856 0.755", "O -3.242 -0.723 1.398", "P -2.066 -1.011 0.370", "O -2.351 -0.133 -0.892", "O -2.053 -2.476 0.088", "O -0.748 -0.522 1.009", "H -0.053 4.456 0.336", "H 1.714 2.337 -3.316", "H 2.885 -1.936 -0.680", "H 0.992 -3.519 0.278", "H -3.431 0.219 1.559", "H -0.495 -2.928 0.467", "H -1.725 0.662 -1.070"], "saddle 2": ["O -0.286 2.619 -0.578", "Ta -0.870 1.427 -1.761", "O -2.684 1.812 -2.252", "O 0.240 1.461 -3.325", "O -0.772 -0.286 -0.945", "Ta -0.239 -1.753 0.239", "O 0.699 -2.877 1.468", "O 0.789 -2.482 -1.223", "O -1.907 -2.640 0.344", "O -0.124 -0.281 1.666", "P 1.209 0.521 1.736", "O 2.151 -0.014 0.716", "O 0.877 2.049 1.643", "O 1.829 0.364 3.185", "H -3.224 2.520 -1.866", "H 1.045 1.993 -3.422", "H 0.739 -2.054 -2.092", "H -2.611 -2.532 -0.318", "H 1.435 -2.881 2.094", "H 1.291 0.715 3.917", "H 0.412 2.320 0.775"], "intermediate 2": ["O 0.090 2.873 -0.580", "Ta -0.789 1.937 -1.796", "O -2.615 2.504 -1.860", "O 0.008 2.195 -3.517", "O -0.668 0.088 -1.261", "Ta -0.143 -1.252 -0.013", "O 0.418 -2.841 1.532", "O 0.927 -2.323 -1.169", "O -1.808 -2.167 0.103", "O -0.439 -0.084 1.665", "P 1.053 0.391 1.898", "O 1.649 -0.391 0.668", "O 1.143 1.941 1.631", "O 1.638 0.091 3.224", "H -3.035 3.140 -1.258", "H 0.820 2.694 -3.699", "H 1.874 -2.526 -1.170", "H -2.181 -2.835 0.697", "H -0.049 -2.798 2.383", "H 1.363 -2.918 1.749", "H 0.741 2.281 0.771"], "saddle 3": ["O 0.641 0.728 -4.000", "Ta 0.953 0.323 -2.158", "O 1.837 1.780 -1.300", "O 1.969 -1.297 -1.825", "O -0.527 0.024 -1.229", "Ta 0.156 -0.173 1.674", "O 0.492 -0.415 3.508", "O 1.566 -1.138 0.902", "O 0.743 1.627 1.305", "O -1.242 -1.629 1.296", "P -2.522 -0.705 1.157", "O -1.756 0.629 1.506", "O -3.700 -1.057 1.972", "O -2.906 -0.651 -0.376", "H 1.609 1.911 -0.350", "H 2.853 -1.435 -2.206", "H 1.820 -1.399 -0.015", "H 0.137 2.385 1.294", "H 0.183 0.173 4.218", "H -2.097 -0.393 -0.909", "H -0.211 0.716 -4.465"], "the products' complex": ["O -0.359 -0.288 -2.425", "Ta 1.434 -0.076 -2.029", "O 1.713 1.569 -1.179", "O 2.514 -0.138 -3.586", "O 1.993 -1.423 -0.852", "Ta -0.090 0.211 1.852", "O -0.510 0.374 3.540", "O 1.324 -1.131 1.698", "O 0.971 1.779 1.350", "O -1.426 -1.239 1.055", "P -2.394 -0.257 0.324", "O -1.692 1.070 0.749", "O -3.846 -0.341 0.961", "O -2.567 -0.469 -1.144", "H 1.442 1.765 -0.231", "H 2.199 -0.290 -4.493", "H 1.626 -1.696 2.425", "H 1.026 2.592 1.875", "H -3.882 -0.221 1.927", "H 1.784 -1.426 0.130", "H -1.259 -0.365 -1.947"], "saddle 4": ["O 1.133 -1.817 1.504", "Ta 1.854 -0.090 0.982", "O 1.361 1.246 2.238", "O 3.750 -0.084 0.747", "O 0.976 0.310 -0.514", "Ta -1.509 1.489 -0.591", "O -3.124 2.140 -0.717", "O -0.866 2.240 1.082", "O -0.593 2.247 -2.094", "O -0.100 -1.758 -1.861", "P -1.439 -1.918 -1.029", "O -2.462 -2.669 -1.781", "O -1.084 -2.661 0.315", "O -1.862 -0.463 -0.635", "H 0.543 1.745 1.967", "H 4.224 0.044 -0.091", "H -1.427 2.821 1.622", "H -1.015 2.847 -2.730", "H 0.468 -1.024 -1.499", "H 1.435 -2.300 2.291", "H -0.262 -2.344 0.794"]}, "run_times": ["search by a learned potential (OrbMol-v2) plus a model of solvation, 5 runs (13 to 21 atoms): 122 to 1,510 s each on 16 vCPUs (AMD EPYC, Intel Xeon).", "convergence of saddles, with the descents to their ends, by B3LYP-D4 in C-PCM water, in PySCF, 10 runs (21 atoms): 383 to 1,383 s each on 16 vCPUs (AMD EPYC, Intel Xeon).", "relaxation of the lowest candidates by B3LYP-D4 in C-PCM water, in PySCF, 7 runs (21 atoms): 187 to 979 s each on 16 vCPUs (AMD EPYC, Intel Xeon).", "vibrations by B3LYP-D4 in C-PCM water, in PySCF, 12 runs (13 to 21 atoms): 232 to 1,140 s each on 16 vCPUs (AMD EPYC, Intel Xeon).", "def2-TZVPD single points in PySCF, in four functionals in SMD water, and in ωB97M-V also in C-PCM and a vacuum, 15 runs (21 atoms): 566 to 1,281 s each on 8 vCPUs (AMD EPYC, Intel Xeon).", "relaxation of the lowest candidates by B3LYP-D4 in C-PCM water, in PySCF, 2 runs (13 atoms): 430 to 449 s each on 8 vCPUs (AMD EPYC).", "search by a learned potential (OrbMol-v2) plus a model of solvation, 2 runs (8 atoms): 161 to 170 s each on 4 vCPUs (AMD EPYC).", "relaxation of the lowest candidates by B3LYP-D4 in C-PCM water, in PySCF, 2 runs (8 atoms): 63 to 66 s each on 4 vCPUs (AMD EPYC).", "vibrations by B3LYP-D4 in C-PCM water, in PySCF, 2 runs (8 atoms): 79 to 147 s each on 4 vCPUs (AMD EPYC).", "def2-TZVPD single points in PySCF, in four functionals in SMD water, and in ωB97M-V also in C-PCM and a vacuum, 4 runs (8 to 13 atoms): 122 to 359 s each on 4 vCPUs (AMD EPYC)."]}